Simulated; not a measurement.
{"film": "amorphous LaAlO₃", "guest": "Au", "method": "Plane-wave PAW DFT in our DFT code, at Γ, in fixed periodic cells with one added atom of the guest. Many starts were proposed by a learned potential, and r²SCAN found every structure here, with a cutoff of 330 eV, coarse grids and a held total spin. Energies are single points at those structures, with a free spin and the program's search for lower electronic states, in r²SCAN, r²SCAN+rVV10 and PBEsol at 570 eV, and in HSE06 and DD-PBE0 at 510 eV. (The cutoffs are smooth, and the program's warnings quote their upper ends, 10% higher.) Another method may prefer another site, spin or path than r²SCAN's. DD-PBE0 is PBE0 with 1/ε∞ of exact exchange, here 0.29. A full shell with a wide gap was tested for a magnetic state only in r²SCAN. There is no spin–orbit coupling, and no thermal or zero-point term. A cell's highest filled and lowest empty Kohn–Sham levels are given where they lie at the guest, shifted for its images, which can put them outside the gap.", "cells": "The film is modelled by 6 periodic cells, with no surface, which were chosen from 8 for a low energy and a wide gap. First the learned potential PET-MAD-S 1.6 quenched them from the melt at a median rate of about 60 K/ps, with springs to keep hot anions from pairing. r²SCAN, in an earlier build of our DFT code, then aged each by keeping whichever of over 100 local disturbances lowered it, and r²SCAN+rVV10 relaxed it to zero stress. This record uses 2 of them.", "check_against_measurements": "We found no measured energy of solution or charge level to check these against. Ten ions' bonds in silica, two silicate glasses and As₂Se₃ were a mean of 3.7% from those in X-ray absorption, and mostly too long, which missed our mark of 3%. The measured ions have compensating charges nearby, which these lack, and six are in a glass of another composition.", "known_errors": "Cells scatter by a median 0.14 eV, and in 10 trials another seed's first search moved the stablest energy by a mean of 0.15 eV (each about 6% of a typical one), and at worst by 0.65 eV. In cells four times as large, 9 energies at charge +1 moved by a mean of 0.02 eV (about 1%), 16 at +2 by 0.10 eV (2%), and 10 at higher charges by 0.25 eV (5%), and at worst by 0.53 eV. About a tenth of charged sites have a potential that is centred away from the guest, and can be further off. VASP's r²SCAN, at the same structures, differed from 21 energies of solution by a mean of 0.04 eV (1.5%). A search twice as hard found a site over 0.1 eV lower for 16 of 81 charges, and ended that much higher for 3. Real films have rarer and deeper sites, and other defects, than a few small cells do, and their density may differ.", "film_alone": {"atoms_in_a_cell": {"Al": 21, "La": 21, "O": 63}, "density_g_per_cm3": 4.99, "r²SCAN_permittivity_at_Γ_as_a_median_of_three_cells": {"static": 16.14, "optical": 3.48}, "gap_at_Γ_eV": {"r²SCAN": 4.15, "r²SCAN+rVV10": 4.06, "PBEsol": 3.61, "HSE06": 5.2, "DD-PBE0": 6.3}}, "definitions": "An energy of solution is that of moving one atom from its own crystal (fcc Au, relaxed in each semilocal method on a dense mesh), or from the vacuum, to the lowest site found in a cell. Any electrons go to or from the middle of that method's gap. A real contact sets another Fermi level, and each eV higher adds the charge × 1 eV, so a negative energy needn't mean that the metal dissolves. A charge is the whole cell's, and needn't be the guest's oxidation state. Its images are corrected by Kumagai and Oba's scheme. Charges from −1 to +3 were tried. A learned potential relaxed over 100 starts in a cell, in its voids and its bonds, and at each charge r²SCAN relaxed the lowest few and some others. In cell 1 r²SCAN also started from low sites found there for Cr, Ni and Rh. In cell 2 r²SCAN also started from low sites found there for Pt, Ir and Ga. The guest replaces no atom, so a slow reaction with the film could end lower. A charge has values only if r²SCAN leaves no loose electron, hole or spin in the film in at least half of the cells, though the film's own bonds may take up or give a pair of electrons. A level under 0 or over the gap lies in a band. Two of the film's atoms count as bonded up to 0.33 Å over their covalent radii's sum, unless both are Si, Ge, B or P and they share two or more N, O or C neighbours. A bond is listed as broken or made only if their distance also changes by over 0.5 Å, and a metal's contacts with metals, Si or Ge aren't listed.", "stablest_charge_at_mid-gap": {"r²SCAN": "+1", "r²SCAN+rVV10": "+1", "PBEsol": "+1", "HSE06": "+1", "DD-PBE0": "+1"}, "its_mean_energy_of_solution_eV": {"from_its_crystal": {"r²SCAN": 1.73, "r²SCAN+rVV10": 1.59, "PBEsol": 1.66}, "from_the_free_atom": {"r²SCAN": -1.7, "r²SCAN+rVV10": -2.22, "PBEsol": -2.08, "HSE06": -1.24, "DD-PBE0": -1.34}}, "references'_moments_μB": {"the_free_atom": 1.0}, "mean_charge_levels_over_the_valence_edge_eV": {"r²SCAN": {"+3/+1": 0.74, "+1/−1": 2.3}, "r²SCAN+rVV10": {"+3/+1": 0.75, "+1/−1": 2.28}, "PBEsol": {"+3/+1": 0.56, "+1/−1": 2.02}, "HSE06": {"+3/+1": 1.33, "+1/−1": 3.14}, "DD-PBE0": {"+3/+1": 1.92, "+1/−1": 3.79}}, "methods_agree_on": {"the_stablest_charge": true, "the_sign_from_its_crystal": true, "the_sign_from_the_free_atom": true}, "by_charge": {"−1": {"mean_from_its_crystal_eV": {"r²SCAN": 2.18, "r²SCAN+rVV10": 2.08, "PBEsol": 2.09}, "mean_from_the_free_atom_eV": {"r²SCAN": -1.25, "r²SCAN+rVV10": -1.73, "PBEsol": -1.64, "HSE06": -0.16, "DD-PBE0": -0.06}, "r²SCAN_lowest_sites": {"cell 1": {"from_its_crystal_eV": 2.31, "charge_correction_in_that_eV": 0.13, "film's_bonds_changed": {"broken": {"La–O": 3}, "made": {"Al–O": 1, "La–O": 5}}, "neighbours_Å": "Al 2.79, Al 2.86, La 2.88, La 3.25, La 3.48", "guest's_Bader_charge_e": -0.74, "cell's_moment_μB": 0, "highest_filled_level": {"over_the_film's_valence_edge_eV": 0.78, "share_on_the_guest": 0.41}, "atoms_within_3.6_Å_of_the_guest_xyz": "O -2.72 -0.21 -0.32; Al 0.27 -2.30 -1.56; Al -2.10 -0.01 -1.95; La 2.70 -0.71 0.72; O -1.11 -1.42 -2.40; O 1.40 2.00 -1.83; O 1.65 -2.60 -0.53; O 0.74 2.16 2.20; La -2.54 1.17 1.66; O -1.35 1.38 -2.65; O 1.57 -0.48 2.99; O -1.71 2.94 0.51; La 0.13 -2.43 2.50; Al 0.50 0.87 3.36"}, "cell 2": {"from_its_crystal_eV": 2.05, "charge_correction_in_that_eV": 0.1, "film's_bonds_changed": {"broken": {"La–O": 3}, "made": {"Al–O": 1, "La–O": 3}}, "neighbours_Å": "O 2.46, Al 2.53, La 3.02, La 3.17", "guest's_Bader_charge_e": -0.8, "cell's_moment_μB": 0, "highest_filled_level": {"over_the_film's_valence_edge_eV": 1.1, "share_on_the_guest": 0.37}, "lowest_empty_level": {"over_the_film's_valence_edge_eV": 4.24, "share_on_the_guest": 0.25}, "atoms_within_3.6_Å_of_the_guest_xyz": "O -1.92 -0.71 -1.36; Al 2.23 -0.97 0.69; O 1.05 -1.84 1.89; O -0.95 1.76 2.19; La 1.69 0.88 -2.34; La -0.04 3.12 0.57; Al -2.38 0.77 2.02; Al -1.04 -1.35 -2.73; O 3.26 0.11 -0.43; O -3.14 0.97 0.48; O 2.34 -2.49 -0.30"}}}, "0": {"mean_from_its_crystal_eV": {"r²SCAN": 2.62, "r²SCAN+rVV10": 2.49, "PBEsol": 2.72}, "mean_from_the_free_atom_eV": {"r²SCAN": -0.81, "r²SCAN+rVV10": -1.33, "PBEsol": -1.01, "HSE06": 0.09, "DD-PBE0": 0.1}, "r²SCAN_lowest_sites": {"cell 1": {"from_its_crystal_eV": 2.66, "film's_bonds_changed": {"broken": {"Al–O": 1, "La–O": 9}, "made": {"La–O": 14}}, "neighbours_Å": "O 2.19, La 3.24, La 3.37", "guest's_Bader_charge_e": -0.13, "cell's_moment_μB": 1.0, "guest's_Hirshfeld_moment_μB": 0.42, "highest_filled_level": {"over_the_film's_valence_edge_eV": 1.65, "share_on_the_guest": 0.44}, "lowest_empty_level": {"over_the_film's_valence_edge_eV": 2.64, "share_on_the_guest": 0.45}, "atoms_within_3.6_Å_of_the_guest_xyz": "O -1.01 -1.57 -1.16; O -0.06 -0.14 2.68; O 1.71 -2.15 1.02; Al 1.37 -1.12 2.39; O -1.44 1.38 -2.22; O -1.38 2.30 1.59; La 0.79 2.33 2.11; La 0.52 -1.23 -2.99; O 1.64 1.25 -2.55; O 0.55 3.02 -1.18; O -3.32 0.22 0.02; Al 0.09 2.09 -2.62; La 3.33 -0.49 -0.07; O 2.58 0.14 2.17; Al -1.89 -2.95 -0.56; O 2.63 -1.36 -1.96"}, "cell 2": {"from_its_crystal_eV": 2.58, "film's_bonds_changed": {"broken": {"La–O": 3}, "made": {"La–O": 3}}, "neighbours_Å": "O 2.12, Al 2.76, Al 2.98, La 3.05, La 3.08", "guest's_Bader_charge_e": -0.22, "cell's_moment_μB": 1.0, "guest's_Hirshfeld_moment_μB": 0.42, "highest_filled_level": {"over_the_film's_valence_edge_eV": 1.49, "share_on_the_guest": 0.41}, "lowest_empty_level": {"over_the_film's_valence_edge_eV": 2.62, "share_on_the_guest": 0.43}, "atoms_within_3.6_Å_of_the_guest_xyz": "O 0.13 0.85 -1.93; Al -1.42 1.54 1.80; O 1.94 -0.93 1.74; O 2.42 1.52 -0.15; O -2.26 1.81 0.30; Al 2.93 -0.02 0.56; La -2.72 -1.34 0.32; La 1.09 -2.86 0.33; O 0.07 2.44 1.99; O -1.89 -0.02 2.57; Al 0.19 -0.38 -3.18; O 0.52 -1.99 -2.50; O -1.08 -3.11 -0.04; La -1.84 2.37 -1.87; O 3.27 -1.38 -0.52"}}}, "+1": {"mean_from_its_crystal_eV": {"r²SCAN": 1.73, "r²SCAN+rVV10": 1.59, "PBEsol": 1.66}, "mean_from_the_free_atom_eV": {"r²SCAN": -1.7, "r²SCAN+rVV10": -2.22, "PBEsol": -2.08, "HSE06": -1.24, "DD-PBE0": -1.34}, "r²SCAN_lowest_sites": {"cell 1": {"from_its_crystal_eV": 1.87, "charge_correction_in_that_eV": -0.01, "film's_bonds_changed": {"broken": {"Al–O": 1, "La–O": 8}, "made": {"La–O": 13}}, "neighbours_Å": "O 2.00, O 2.05, La 3.07", "guest's_Bader_charge_e": 0.33, "cell's_moment_μB": 0, "atoms_within_3.6_Å_of_the_guest_xyz": "O -0.55 -1.00 -1.64; O 0.44 0.44 1.96; Al 1.91 -0.58 1.91; O 2.29 -1.61 0.56; Al -1.43 -2.44 -1.07; O -2.89 0.79 -0.52; La -1.99 -0.61 2.25; O -0.88 2.90 1.08; O -2.23 -2.42 0.52; O -0.95 1.89 -2.63; O 3.08 0.70 1.67"}, "cell 2": {"from_its_crystal_eV": 1.59, "charge_correction_in_that_eV": 0.07, "film's_bonds_changed": {"broken": {"La–O": 7}, "made": {"La–O": 8}}, "neighbours_Å": "O 2.02, O 2.02", "guest's_Bader_charge_e": 0.27, "cell's_moment_μB": 0, "atoms_within_3.6_Å_of_the_guest_xyz": "O 1.78 0.76 0.57; O -1.63 -0.46 -1.10; Al -0.71 -0.71 -2.60; Al 2.52 -0.73 1.20; O -0.53 2.68 -1.07; La 2.06 1.48 -1.77; O 1.44 -1.67 2.21; O 0.34 0.60 -3.17; O -2.85 1.32 0.86; O 0.13 -2.24 -2.44; Al -2.02 1.16 2.37; O -0.61 2.17 2.50; La -2.61 1.85 -1.36; La -3.15 -1.40 0.51"}}}, "+2": {"mean_from_its_crystal_eV": {"r²SCAN": 3.44, "r²SCAN+rVV10": 3.23, "PBEsol": 3.38}, "mean_from_the_free_atom_eV": {"r²SCAN": 0.01, "r²SCAN+rVV10": -0.59, "PBEsol": -0.35, "HSE06": 0.4, "DD-PBE0": 0.23}, "r²SCAN_lowest_sites": {"cell 1": {"from_its_crystal_eV": 3.19, "charge_correction_in_that_eV": 0.2, "film's_bonds_changed": {"broken": {"Al–O": 1, "La–O": 8}, "made": {"La–O": 12}}, "neighbours_Å": "O 2.10, O 2.13, O 2.19, O 2.37", "guest's_Bader_charge_e": 0.77, "cell's_moment_μB": 1.0, "guest's_Hirshfeld_moment_μB": 0.46, "highest_filled_level": {"over_the_film's_valence_edge_eV": 0.54, "share_on_the_guest": 0.4}, "lowest_empty_level": {"over_the_film's_valence_edge_eV": 1.63, "share_on_the_guest": 0.46}, "atoms_within_3.6_Å_of_the_guest_xyz": "O -0.02 -1.75 -1.16; O -0.39 1.81 1.06; O 0.54 -0.72 2.00; O -0.43 0.99 -2.11; O -2.72 -0.74 -0.19; La -1.80 2.68 -0.58; Al 2.15 -1.39 2.06; La -1.66 -1.52 2.44; La -2.10 -0.73 -2.55; Al 1.02 1.83 -2.66; La 1.77 2.35 1.70; O 1.54 2.78 -1.26; Al -0.94 -3.21 -0.75"}, "cell 2": {"from_its_crystal_eV": 3.69, "charge_correction_in_that_eV": 0.37, "film's_bonds_changed": {"broken": {"La–O": 1}}, "neighbours_Å": "O 1.99, O 2.02", "guest's_Bader_charge_e": 0.24, "cell's_moment_μB": 1.0, "atoms_within_3.6_Å_of_the_guest_xyz": "O -1.57 -0.68 -1.01; O 1.76 0.79 0.59; Al 2.37 -0.77 1.23; Al -0.65 -1.29 -2.42; O -2.81 1.01 0.83; La 2.17 1.03 -1.99; O -0.52 1.80 2.50; O 1.30 -1.65 2.32; Al -1.98 0.87 2.35; O 2.56 -2.04 0.02; La -2.43 1.71 -1.39; La 0.50 3.12 0.94; O -0.28 1.69 -2.87; O 0.90 -0.84 -3.15; O -0.16 -2.91 -1.86"}}}, "+3": {"mean_from_its_crystal_eV": {"r²SCAN": 4.41, "r²SCAN+rVV10": 4.16, "PBEsol": 4.14}, "mean_from_the_free_atom_eV": {"r²SCAN": 0.98, "r²SCAN+rVV10": 0.35, "PBEsol": 0.41, "HSE06": 1.3, "DD-PBE0": 1.12}, "r²SCAN_lowest_sites": {"cell 1": {"from_its_crystal_eV": 4.16, "charge_correction_in_that_eV": 0.63, "film's_bonds_changed": {"broken": {"Al–O": 1, "La–O": 9}, "made": {"La–O": 12}}, "neighbours_Å": "O 1.99, O 2.01, O 2.02, O 2.06", "guest's_Bader_charge_e": 1.14, "cell's_moment_μB": 0, "lowest_empty_level": {"over_the_film's_valence_edge_eV": 1.52, "share_on_the_guest": 0.41}, "atoms_within_3.6_Å_of_the_guest_xyz": "O 0.44 -0.82 1.76; O 0.01 -1.72 -1.03; O -0.35 1.71 1.01; O -0.37 0.88 -1.82; O -2.74 -0.74 -0.16; Al 2.10 -1.36 2.05; Al 1.00 1.81 -2.52; La -1.91 2.70 -0.48; Al -0.97 -3.19 -0.65; La -2.15 -0.72 -2.52; O 1.54 2.80 -1.16; La -1.75 -1.50 2.51; La 1.79 2.43 1.70"}, "cell 2": {"from_its_crystal_eV": 4.66, "charge_correction_in_that_eV": 0.78, "film's_bonds_changed": {"broken": {"La–O": 6}, "made": {"La–O": 7}}, "neighbours_Å": "O 1.94, O 1.99, O 2.01, O 2.01", "guest's_Bader_charge_e": 1.06, "cell's_moment_μB": 0, "lowest_empty_level": {"over_the_film's_valence_edge_eV": 1.98, "share_on_the_guest": 0.4}, "atoms_within_3.6_Å_of_the_guest_xyz": "O -0.16 -0.30 -1.91; O 1.97 0.18 -0.19; O -2.00 -0.02 0.20; O -0.06 0.86 1.82; Al -1.74 0.33 1.94; Al 2.66 -1.26 0.64; O 1.48 -2.01 1.72; La 0.67 3.01 0.44; La -2.22 1.35 -1.97; O -0.98 3.15 -1.05; La 2.20 0.76 -2.59; Al -0.16 -1.49 -3.18"}}}}, "doubts": ["Some of these results are doubtful; see the notes after them."], "notes_on_the_results": {"doubts": ["At charge +2 in cell 2, in r²SCAN, r²SCAN+rVV10, PBEsol and HSE06, a hole lies in the film, or in a new bond between its anions.", "At charge +2 in cell 2, in DD-PBE0, much of the spin lies in the film, away from the guest."]}, "run_times": ["the guest's starting places, by geometry alone, 2 runs: 5 to 6 s each on 4 vCPUs (AMD EPYC 9755).", "relaxations with a learned potential, and not DFT, 20 runs (106 atoms): 5 to 16 s each on one shared H100.", "relaxations at each charge, in r²SCAN at the searches' cutoff, in our DFT code, 2 runs (106 atoms): 110 to 125 s each on one H100.", "relaxations at each charge, in r²SCAN at the searches' cutoff, in our DFT code, 11 runs (106 atoms): 342 to 859 s each on 4 vCPUs (AMD EPYC, AMD EPYC 9755).", "relaxations of the film with the guest taken out, in r²SCAN at the searches' cutoff, in our DFT code, 7 runs (105 atoms): 211 to 1,126 s each on 4 vCPUs (AMD EPYC, AMD EPYC 9755, Intel Xeon).", "single points in r²SCAN, with the search for lower states, in our DFT code, 6 runs (105 atoms): 90 to 257 s each on 8 vCPUs (AMD EPYC, AMD EPYC 9755).", "single points in r²SCAN, then r²SCAN+rVV10, then PBEsol, with the search for lower states, in our DFT code, 12 runs (105 to 106 atoms): 85 to 328 s each on 8 vCPUs (AMD EPYC, AMD EPYC 9755, Intel Xeon).", "single points in HSE06, then DD-PBE0, with the search for lower states, in our DFT code, 2 runs (105 atoms): 16 to 19 s each on one H200.", "single points in HSE06, then DD-PBE0, with the search for lower states, in our DFT code, 10 runs (106 atoms): 16 to 44 s each on one H100.", "the free atom in r²SCAN, in our DFT code (1 atoms): 26 s on 8 vCPUs (AMD EPYC).", "the free atom in r²SCAN+rVV10, in our DFT code (1 atoms): 33 s on 8 vCPUs (AMD EPYC).", "the free atom in PBEsol, in our DFT code (1 atoms): 16 s on 8 vCPUs (AMD EPYC).", "the free atom in HSE06, in our DFT code (1 atoms): 22 s on 8 vCPUs (AMD EPYC).", "the free atom in DD-PBE0, in our DFT code (1 atoms): 32 s on 8 vCPUs (AMD EPYC 9755).", "the guest's own crystal, relaxed in r²SCAN, in our DFT code (1 atoms): 10 s on 8 vCPUs (AMD EPYC).", "the guest's own crystal, relaxed in r²SCAN+rVV10, in our DFT code (1 atoms): 11 s on 8 vCPUs (AMD EPYC).", "the guest's own crystal, relaxed in PBEsol, in our DFT code (1 atoms): 8 s on 8 vCPUs (AMD EPYC)."]}